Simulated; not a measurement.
{"formula": "AlSiAsS", "space_group": "P3m1", "property": "electronic permittivity and Born charges", "method": {"name": "HSE06 perturbation theory, with the ions held, on the structure from r²SCAN+rVV10", "program": "dft", "known_error": "In our tests of HSE06 on 19 crystals without moments, the electronic permittivity was typically 2% from the measured one, and at worst 35% too low."}, "notes": ["The indices and the reflectance, at normal incidence, hold well below the gap and above the vibrations, and the polarisability is by Clausius and Mossotti's relation. A single permittivity is a mean over directions, and the single index and the reflectance follow from the mean electronic permittivity. The principal indices are listed lowest first, and the birefringence is their spread.", "Tensors have x along a and y in the plane of a and b, and a Born tensor is that of the atom at its site's listed position, with a row for each direction of the field.", "The structure's stability wasn't tested in HSE06.", "The remaining notes are on the crystal's structure and ground state.", "The gap in r²SCAN+rVV10 is typically 20 to 30% too narrow, by our tests."], "caution": "Some of these results are doubtful; see the notes after them.", "structure": {"cell": {"a": 3.641, "c": 7.882}, "sites": [["Al", "1a", 0, 0, 0], ["Si", "1a", 0, 0, 0.3082], ["As", "1b", "1/3", "2/3", 0.4474], ["S", "1c", "2/3", "1/3", 0.8759]], "relaxed_in": "r²SCAN+rVV10", "starting_structure": "a calculated one from the Alexandria database"}, "values": {"electronic_permittivity": 6.94, "refractive_index": 2.63, "principal_refractive_indices": [2.246, 2.809, 2.809], "birefringence": 0.563, "reflectance_below_the_gap": 0.202, "electronic_polarisability_Å3_per_formula_unit": 14.4, "electronic_permittivity_tensor": [[7.89, 0, 0], [0, 7.89, 0], [0, 0, 5.04]], "born_charges_e": [{"site": "Al", "mean": 2.07, "tensor": [[2.35, 0, 0], [0, 2.35, 0], [0, 0, 1.51]]}, {"site": "Si", "mean": 0.69, "tensor": [[1.11, 0, 0], [0, 1.11, 0], [0, 0, -0.15]]}, {"site": "As", "mean": -0.88, "tensor": [[-1.18, 0, 0], [0, -1.18, 0], [0, 0, -0.27]]}, {"site": "S", "mean": -1.88, "tensor": [[-2.28, 0, 0], [0, -2.28, 0], [0, 0, -1.09]]}]}, "ground_state": {"method": "r²SCAN+rVV10", "program": "dft", "energy_above_hull_meV_per_atom": 102, "magnetic_order": "none"}, "notes_on_the_results": {"notes": ["Those differ slightly, which adds to the error of any difference between the runs, and can by itself fail a check.", "The field's first k-mesh was too coarse, so HSE06's response is from a finer one.", "Where the gap without exact exchange is narrow or closed, as it is here, HSE06's electronic permittivity can be far off."]}, "run_times": {"this_property": ["HSE06 single point (4 atoms, 75 k-points): 14 s on 16 vCPUs (Intel Xeon).", "HSE06 DFPT permittivity and Born charges with their ground state (4 atoms, 75 k-points): 41 min on 16 vCPUs (Intel Xeon).", "HSE06 DFPT permittivity and Born charges with their ground state (4 atoms, 243 k-points, further k-points of its own for the field's response): 91 s on 16 vCPUs (Intel Xeon).", "Together these used 11 vCPU-hours."]}}